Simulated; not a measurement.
{"material": "amorphous SiO₂/largely crystalline HfO₂ with an oxide layer of 50% Li and 50% Sr", "family": "dipole layers between amorphous silica and largely crystalline hafnia", "design": {"dopant": "Sr", "codopant": "Li", "share": 50}, "added_cations_1e14_per_cm2": {"Li": 3.63, "Sr": 3.63}, "method": "Learned potentials made this structure. NEP89 quenched the two films, and PET-MAD relaxed them, and then, with every mass set to 25 u, melted the middle of the stack at 5000 K, held it at 3200 K for 4.5 ps, cooled it to 1400 K in 9 ps and then to 100 K, and relaxed it. r²SCAN at 500 eV (PAW, Γ point, dipole correction) then relaxed it for up to 12 steps, towards 0.12 eV/Å. Atoms tagged 0 stayed where the potentials put them, and those tagged 2 moved as one body. The undoped stacks' and crystalline oxides' values were calculated beforehand in the DFT code, with the same PAW files. A threshold shift is the vacuum step of a blank, which is the same stack with a layer of HfO₂, less this stack's.", "check_against_measurements": "This method missed its check: for six elements, differences between mean shifts were 0.32 V off, where 0.25 was allowed and predicting no change gives 0.44. That supports a large change's direction, and not its size. The other quantities are unchecked. No measured shift was compared for Li. Measured with Sr alone, in other stacks: the most negative of five caps of unknown dose (Kirsch et al., Applied Physics Letters, 2008), whose shifts were 0.25 to 0.6 V in size (Sivasubramani et al., VLSI Symposium 2007).", "limits": "There is no silicon channel, gate metal or fixed charge, and the layer was put at the interface by hand. The potentials have no explicit long-range electrostatics. PET-MAD's energies favour large dipoles more than r²SCAN's do, so it probably exaggerates differences between layers. The slab's free faces can set its gap. The melt's height is fixed by an assumed volume for each oxide, which the added thickness mostly repeats.", "note": "This is one small glass. Its step scatters from glass to glass by 0.6 to 1.2 V, depending on the layer, so only the mean of many is a prediction. A state's shares are as the DFT code divides it among the atoms, and another division would give other shares.", "zero_of_the_shifts": "The blank only adds HfO₂ to HfO₂, which should shift nothing, yet its vacuum step lies 0.26 ± 0.05 V from that of the stack with no layer, for an unknown cause. So the zero of these shifts is unsure by about that much, and those from the blank were mostly more negative than the measured ones.", "threshold_shift_of_all_cells_V": {"mean": -0.884, "standard_error": 0.082, "cells": 128, "mean_from_the_stack_with_no_layer": -0.619}, "r2SCAN": {"vacuum_step_hafnia_less_silica_eV": -0.967, "slab_gap_eV": 3.948, "highest_filled_state_shares": {"O": 0.95, "Si": 0.04, "Hf": 0.0, "Li": 0.0, "Sr": 0.01}, "lowest_empty_state_shares": {"O": 0.55, "Si": 0.04, "Hf": 0.25, "Li": 0.09, "Sr": 0.07}, "threshold_shift_V": -0.049, "largest_force_left_eV_per_angstrom": 0.091, "dopants": {"Li": {"effective_coordination_number": 2.69, "oxygen_bond_angstrom": 1.856, "share_of_its_oxygens_on_Si": 0.45, "share_of_its_oxygens_on_Hf": 0.55}, "Sr": {"effective_coordination_number": 5.27, "oxygen_bond_angstrom": 2.513, "share_of_its_oxygens_on_Si": 0.75, "share_of_its_oxygens_on_Hf": 0.4}}, "Si_O_Si_bridges": 42, "oxygens_on_one_Si": 12, "O_O_bonds": 0}, "structure_from_the_learned_potentials": {"cell_angstrom": [10.5, 10.5, 28.0], "elements": "O Si O O O Si Si Si Si O O Si O O O O Si O O O O O O Si O Si O O O O O Si O O O O Si O O Si O O Si O Si Si O O O Si Si Si Si O Si Si O Si O O O Si Si O O O O O O O O O O Hf O O O Hf Hf Hf O O O Hf O O O O Hf Hf Hf Hf O Hf Hf O O O O O Hf Hf O O O Hf Hf Hf O O O O O O O Hf O O O O O O O Hf O O Hf Hf Hf O O Hf O O O O Hf O O O O O O Hf O Li O Li Sr Sr Sr O Li Sr Li O O O", "tags": "10011101111111000001100011010111011110101011100001010001110100000111000122221112212121111111212211222121222122221112111221121212211122112211221211111111111111", "positions_angstrom": [[4.651, 0.032, 12.075], [4.524, 10.298, 5.689], [1.972, 4.996, 6.235], [3.139, 10.455, 9.585], [0.43, 2.803, 12.38], [1.667, 2.448, 11.455], [3.104, 3.962, 6.805], [9.559, 7.546, 12.089], [5.248, 9.211, 11.298], [1.051, 8.936, 9.755], [8.303, 6.62, 12.544], [1.782, 10.186, 10.406], [1.107, 1.165, 10.49], [7.292, 2.79, 10.058], [4.598, 0.019, 7.327], [3.506, 0.895, 5.026], [0.924, 6.164, 6.7], [7.426, 4.479, 6.082], [9.435, 8.549, 8.399], [7.207, 4.301, 13.118], [6.626, 8.89, 12.068], [1.912, 10.171, 6.631], [0.801, 6.593, 8.27], [9.848, 1.529, 6.033], [0.372, 7.452, 13.07], [7.079, 5.57, 12.147], [3.828, 8.836, 5.465], [7.859, 0.644, 16.753], [4.62, 3.964, 6.138], [0.934, 5.278, 14.408], [3.526, 5.724, 10.647], [0.075, 7.744, 9.205], [3.237, 8.404, 7.984], [7.899, 10.456, 14.113], [5.52, 6.084, 12.492], [5.316, 6.526, 19.197], [3.184, 0.306, 12.754], [7.57, 10.186, 7.282], [5.922, 9.653, 15.64], [2.565, 8.672, 6.509], [7.462, 0.827, 11.795], [9.697, 3.078, 6.44], [7.527, 9.96, 15.641], [4.16, 8.063, 11.479], [4.03, 6.516, 11.941], [2.15, 1.126, 5.909], [9.974, 0.565, 7.346], [9.91, 5.659, 6.316], [6.497, 2.114, 6.669], [3.451, 4.255, 9.891], [7.138, 0.727, 6.099], [7.765, 9.978, 12.55], [8.919, 4.444, 6.788], [8.658, 4.427, 8.407], [4.135, 9.626, 8.612], [7.287, 4.205, 9.359], [5.411, 9.429, 9.661], [1.554, 6.681, 14.006], [6.092, 4.233, 8.284], [2.953, 6.471, 13.16], [2.488, 2.455, 6.805], [8.942, 10.105, 8.165], [6.124, 3.7, 6.741], [1.508, 7.546, 6.026], [8.492, 1.073, 5.254], [7.205, 5.356, 10.528], [8.651, 0.188, 9.582], [9.967, 7.108, 10.579], [3.309, 4.565, 8.27], [6.03, 0.002, 5.153], [0.724, 1.404, 5.176], [4.581, 3.315, 10.423], [3.6, 2.642, 21.156], [5.35, 3.758, 21.437], [0.104, 5.168, 20.956], [5.344, 5.129, 22.906], [0.06, 3.973, 17.309], [7.05, 0.007, 18.784], [6.984, 5.213, 18.723], [7.103, 1.175, 22.547], [7.101, 10.418, 20.965], [8.741, 1.243, 19.107], [1.849, 10.379, 22.919], [4.472, 0.601, 15.746], [7.098, 7.892, 21.148], [6.538, 6.278, 16.984], [0.282, 9.246, 17.25], [1.891, 9.228, 19.209], [1.946, 7.84, 17.421], [3.559, 0.052, 18.798], [0.055, 5.379, 18.85], [1.828, 2.699, 17.734], [3.589, 5.169, 20.956], [8.894, 2.608, 17.697], [8.854, 3.757, 21.44], [8.847, 5.132, 22.907], [3.034, 1.198, 17.016], [5.343, 4.011, 19.312], [8.856, 10.379, 22.917], [5.351, 10.38, 22.92], [5.348, 9.01, 21.447], [3.602, 5.277, 18.805], [3.597, 10.418, 20.963], [2.919, 1.867, 12.35], [0.103, 2.642, 21.158], [3.594, 6.42, 22.541], [1.851, 3.759, 21.444], [0.182, 0.102, 18.831], [0.102, 10.42, 20.959], [0.097, 7.894, 21.151], [5.354, 2.322, 22.967], [1.843, 7.572, 22.971], [0.104, 6.689, 17.188], [8.719, 6.429, 18.842], [0.129, 1.485, 17.274], [3.602, 1.173, 22.547], [5.252, 9.286, 19.343], [1.841, 6.486, 18.964], [7.128, 8.782, 17.784], [1.853, 2.322, 22.974], [5.348, 7.57, 22.969], [3.659, 9.18, 17.257], [8.605, 8.716, 15.718], [7.096, 6.422, 22.536], [1.779, 4.0, 19.323], [7.093, 5.168, 20.952], [5.311, 7.806, 17.693], [8.849, 9.01, 21.443], [0.103, 1.171, 22.547], [1.881, 1.308, 19.219], [5.178, 2.16, 14.92], [9.062, 8.038, 17.608], [7.105, 2.643, 21.153], [8.844, 7.572, 22.968], [5.388, 0.985, 18.11], [3.648, 6.634, 17.196], [1.846, 9.01, 21.444], [3.596, 7.893, 21.157], [3.111, 0.042, 14.324], [3.474, 3.859, 17.355], [1.847, 5.13, 22.918], [8.852, 2.323, 22.974], [9.078, 9.237, 19.267], [0.097, 6.424, 22.541], [7.202, 3.644, 17.258], [6.962, 0.908, 9.788], [1.754, 7.729, 15.249], [0.185, 5.282, 15.995], [5.886, 4.526, 15.314], [5.739, 2.474, 12.24], [9.311, 2.03, 10.779], [2.062, 9.883, 12.009], [5.252, 2.838, 17.894], [0.266, 9.598, 14.681], [0.004, 4.21, 13.341], [1.999, 3.625, 10.414], [8.872, 3.944, 19.28], [9.178, 9.143, 12.294]]}, "structure_after_r2SCAN": {"cell_angstrom": [10.5, 10.5, 28.0], "elements": "O Si O O O Si Si Si Si O O Si O O O O Si O O O O O O Si O Si O O O O O Si O O O O Si O O Si O O Si O Si Si O O O Si Si Si Si O Si Si O Si O O O Si Si O O O O O O O O O O Hf O O O Hf Hf Hf O O O Hf O O O O Hf Hf Hf Hf O Hf Hf O O O O O Hf Hf O O O Hf Hf Hf O O O O O O O Hf O O O O O O O Hf O O Hf Hf Hf O O Hf O O O O Hf O O O O O O Hf O Li O Li Sr Sr Sr O Li Sr Li O O O", "tags": "10011101111111000001100011010111011110101011100001010001110100000111000122221112212121111111212211222121222122221112111221121212211122112211221211111111111111", "positions_angstrom": [[4.702, -0.056, 12.02], [4.524, 10.298, 5.689], [1.972, 4.996, 6.235], [3.15, 10.472, 9.56], [0.445, 2.728, 12.391], [1.702, 2.412, 11.482], [3.104, 3.962, 6.805], [9.649, 7.452, 12.02], [5.314, 9.124, 11.258], [1.046, 8.943, 9.71], [8.425, 6.5, 12.524], [1.788, 10.184, 10.362], [1.138, 1.17, 10.465], [7.306, 2.758, 10.024], [4.598, 0.019, 7.327], [3.506, 0.895, 5.026], [0.924, 6.164, 6.7], [7.426, 4.479, 6.082], [9.435, 8.549, 8.399], [7.359, 4.138, 13.009], [6.727, 8.819, 11.96], [1.912, 10.171, 6.631], [0.801, 6.593, 8.27], [9.848, 1.529, 6.033], [0.485, 7.354, 12.952], [7.183, 5.475, 12.141], [3.828, 8.836, 5.465], [7.948, 0.188, 16.6], [4.62, 3.964, 6.138], [0.945, 5.081, 14.168], [3.811, 5.57, 10.612], [0.079, 7.741, 9.183], [3.237, 8.404, 7.984], [8.107, 10.241, 14.013], [5.642, 5.975, 12.558], [5.387, 6.003, 18.998], [3.23, 0.202, 12.699], [7.57, 10.186, 7.282], [6.044, 9.271, 15.318], [2.565, 8.672, 6.509], [7.545, 0.776, 11.781], [9.697, 3.078, 6.44], [7.641, 9.554, 15.428], [4.271, 7.944, 11.481], [4.174, 6.393, 11.926], [2.15, 1.126, 5.909], [9.974, 0.565, 7.346], [9.91, 5.659, 6.316], [6.497, 2.114, 6.669], [3.513, 4.139, 9.857], [7.138, 0.727, 6.099], [7.892, 9.883, 12.433], [8.919, 4.444, 6.788], [8.658, 4.427, 8.407], [4.135, 9.626, 8.612], [7.297, 4.18, 9.342], [5.416, 9.374, 9.626], [1.607, 6.483, 13.856], [6.092, 4.233, 8.284], [3.033, 6.284, 13.065], [2.488, 2.455, 6.805], [8.942, 10.105, 8.165], [6.124, 3.7, 6.741], [1.508, 7.546, 6.026], [8.492, 1.073, 5.254], [7.218, 5.323, 10.512], [8.666, 0.184, 9.582], [10.009, 7.004, 10.508], [3.309, 4.565, 8.27], [6.03, 0.002, 5.153], [0.724, 1.404, 5.176], [4.555, 3.038, 10.251], [3.662, 2.108, 20.922], [5.412, 3.225, 21.203], [0.166, 4.635, 20.721], [5.406, 4.596, 22.672], [0.132, 3.46, 17.066], [7.138, -0.507, 18.564], [7.074, 4.693, 18.516], [7.165, 0.642, 22.313], [7.163, 9.885, 20.731], [8.846, 0.755, 18.903], [1.911, 9.845, 22.685], [4.648, 0.228, 15.61], [7.16, 7.359, 20.914], [6.658, 5.812, 16.804], [0.32, 8.74, 17.095], [1.97, 8.711, 18.991], [2.025, 7.352, 17.248], [3.61, -0.462, 18.574], [0.118, 4.868, 18.616], [1.888, 2.18, 17.51], [3.651, 4.636, 20.722], [8.963, 2.1, 17.453], [8.916, 3.223, 21.206], [8.909, 4.598, 22.673], [3.093, 0.679, 16.838], [5.413, 3.479, 19.073], [8.918, 9.846, 22.683], [5.413, 9.846, 22.686], [5.41, 8.476, 21.213], [3.667, 4.747, 18.577], [3.659, 9.884, 20.729], [2.947, 1.78, 12.364], [0.165, 2.108, 20.924], [3.656, 5.887, 22.307], [1.913, 3.226, 21.21], [0.212, -0.388, 18.622], [0.164, 9.886, 20.725], [0.159, 7.36, 20.917], [5.416, 1.788, 22.732], [1.905, 7.039, 22.736], [0.178, 6.19, 16.972], [8.788, 5.928, 18.62], [0.196, 0.949, 16.984], [3.664, 0.639, 22.313], [5.337, 8.793, 19.12], [1.91, 5.955, 18.749], [7.173, 8.318, 17.496], [1.915, 1.788, 22.74], [5.41, 7.036, 22.735], [3.753, 8.662, 17.063], [8.708, 8.306, 15.477], [7.158, 5.889, 22.302], [1.844, 3.475, 19.091], [7.155, 4.634, 20.717], [5.377, 7.298, 17.52], [8.911, 8.476, 21.209], [0.165, 0.637, 22.313], [1.907, 0.792, 19.001], [5.292, 1.813, 14.794], [9.109, 7.527, 17.352], [7.167, 2.109, 20.919], [8.906, 7.038, 22.734], [5.461, 0.46, 17.8], [3.73, 6.116, 16.985], [1.908, 8.476, 21.21], [3.658, 7.359, 20.923], [3.168, -0.189, 14.236], [3.531, 3.346, 17.119], [1.909, 4.596, 22.683], [8.914, 1.789, 22.74], [9.081, 8.73, 19.027], [0.159, 5.89, 22.306], [7.282, 3.16, 17.032], [6.986, 0.892, 9.715], [1.835, 7.458, 15.137], [0.354, 4.794, 15.789], [5.923, 4.171, 15.171], [5.77, 2.354, 12.109], [9.344, 2.036, 10.748], [2.094, 9.822, 11.934], [5.357, 2.342, 17.633], [0.45, 9.466, 14.718], [-0.202, 4.194, 13.149], [2.052, 3.641, 10.498], [8.942, 3.433, 19.045], [9.281, 9.044, 12.119]]}, "run_times": ["melt and quench of 2 cells with the learned potential PET-MAD, 64 runs (158 atoms): 2,682 to 5,552 s each on 4 vCPUs (AMD EPYC, Intel Xeon).", "r²SCAN relaxation, 128 runs (158 atoms): 75 to 1,528 s each on 16 vCPUs (AMD EPYC, Intel Xeon).", "HSE06 single point, 4 runs (158 atoms): 374 to 922 s each on 16 vCPUs (AMD EPYC, Intel Xeon)."]}